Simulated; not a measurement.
{"formula": "CaAl2(NH2)8", "space_group": "Pc", "property": "spin–orbit splittings at the band edges", "method": {"name": "r²SCAN with spin–orbit coupling", "program": "dft", "known_error": "In our tests on 11 semiconductors with no atom heavier than tellurium, r²SCAN's split-off energies were typically 5% under the measured ones (in Carrier and Wei, arXiv:cond-mat/0403409), while its gaps are usually too narrow, and its spin splittings have had only one test against measurement (Sakano et al., arXiv:1205.3005)."}, "notes": ["The bands, and so the gap, were made self-consistent with spin–orbit coupling, with no atom moved.", "The remaining notes are on the crystal's structure and ground state.", "The gap in r²SCAN+rVV10 is typically 20 to 30% too narrow, by our tests."], "values": {"r²SCAN_gap_without_the_coupling_eV": 3.81, "r²SCAN_gap_with_the_coupling_eV": 3.81, "valence_top_at": "Γ", "conduction_bottom_at": "Γ", "valence_spin_splitting_meV": 0, "valence_spin_splitting_coefficient_α_eV_Å": "under 0.05", "conduction_spin_splitting_meV": 0, "conduction_spin_splitting_coefficient_α_eV_Å": "under 0.05"}, "structure": {"cell": {"a": 6.295, "b": 6.187, "c": 12.162, "beta": 90.59}, "sites": [["Ca", "2a", -0.0023, 0.1694, 0.0012], ["Al", "2a", 0.045, 0.0595, 0.258], ["Al", "2a", 0.5473, 0.424, 0.0393], ["N", "2a", 0.0274, 0.3304, 0.1951], ["N", "2a", 0.0716, 0.1328, 0.6401], ["N", "2a", 0.2591, 0.0326, 0.3637], ["N", "2a", 0.2859, 0.4434, 0.9652], ["N", "2a", 0.5627, 0.4174, 0.6679], ["N", "2a", 0.6103, 0.1385, 0.0772], ["N", "2a", 0.7757, 0.49, 0.4534], ["N", "2a", 0.8015, 0.0206, 0.8332], ["H", "2a", 0.1518, 0.4341, 0.1996], ["H", "2a", 0.1972, 0.4276, 0.4886], ["H", "2a", 0.2125, 0.2117, 0.6333], ["H", "2a", 0.2824, 0.4486, 0.8816], ["H", "2a", 0.3294, 0.1711, 0.3903], ["H", "2a", 0.378, 0.0743, 0.8508], ["H", "2a", 0.493, 0.47, 0.7377], ["H", "2a", 0.5174, 0.0235, 0.0415], ["H", "2a", 0.5548, 0.254, 0.6664], ["H", "2a", 0.614, 0.1063, 0.1592], ["H", "2a", 0.697, 0.0924, 0.3592], ["H", "2a", 0.7166, 0.1454, 0.8012], ["H", "2a", 0.765, 0.4839, 0.3702], ["H", "2a", 0.8503, 0.3518, 0.4767], ["H", "2a", 0.8929, 0.4206, 0.2016], ["H", "2a", 0.9585, 0.2503, 0.6408]], "relaxed_in": "r²SCAN+rVV10", "starting_structure": "a calculated one from the Open Quantum Materials Database"}, "ground_state": {"method": "r²SCAN+rVV10", "program": "dft", "energy_above_hull_meV_per_atom": 6, "magnetic_order": "none"}, "notes_on_the_results": {"notes": ["Without the coupling, neither edge is a threefold level that lies clear of the other bands, so no split-off energy is given.", "Spins at the valence edge: the band's two branches lie within 1 meV of each other. Near Γ they have no splitting that is linear in k, or one with a coefficient under 0.05 eV Å.", "Spins at the conduction edge: the band's two branches lie within 1 meV of each other. Near Γ they have no splitting that is linear in k, or one with a coefficient under 0.05 eV Å."]}, "run_times": {"this_property": ["r²SCAN single point (54 atoms, 18 k-points): 27 s on 4 vCPUs (Intel Xeon).", "r²SCAN single point (54 atoms, 90 k-points): 24 s on 16 vCPUs (Intel Xeon).", "r²SCAN single point with band energies, 2 runs (54 atoms, 18 k-points): 12 s (bands at 5 k-points) and 18 s (bands at 73 k-points) on 16 vCPUs.", "r²SCAN+SOC single point with band energies (54 atoms, 18 k-points, with a search for the band edges over many further k-points): 71 s on 16 vCPUs (AMD EPYC).", "Together these used 35 vCPU-minutes."]}}